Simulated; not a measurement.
{"subject": "Diffusion of Cl in place of Co, with one Co vacancy, along the Σ3 (112)[1-10] symmetric tilt boundary of CoSi2 (fluorite)", "series": ["Vacancies, alone or with a guest, diffusing along the Σ3 (112)[1-10] symmetric tilt boundary of CoSi2 (fluorite), in which the moving element changes", "Diffusion of Cl in place of Co, with one Co vacancy, along grain boundaries of CoSi2 (fluorite), in which the boundary changes"], "method": "Plane-wave PAW r²SCAN, at a cutoff of 510 eV, with no spin–orbit coupling, zero-point energy, tunnelling or entropy. The periodic cell has 198 sites and one defect, 9.2 Å from its images. Its size is fixed, as are the atoms at its second boundary, 12.1 Å away. The perfect crystal's cell has 96 sites, and meshes that are about as dense. The perfect crystal's lowest form was also relaxed in r²SCAN in a cell of 324 sites. That changes its lowest energy by -0.16 eV in r²SCAN, and the segregation energies count from there. PBEsol and RPBE take r²SCAN's change. The perfect crystal's barriers are still the smaller cell's. A learned potential proposed the defect's forms and the hops between them, some of several atoms at once, within about 4.5 Å of the boundary. An optimiser of ours then relaxed on r²SCAN's forces the forms that might be lowest, and the forms and saddles of the lowest routes, aiming at 0.03 eV/Å, on 4 k-points and with a Gaussian smearing of 0.25 eV. Those runs had no spin. It passed by those of the host's hops that the potential, corrected by the case's DFT results, put about 0.3 eV or more under their route's top. For some lesser hop it found only a path that stays under the route's top, and no saddle. Hops in which atoms pass from site to site in a ring round the cell, or that take an antisite about half its width from the rest of the defect, were left out. Each relaxed hop was traced from end to end, in steps that move no atom by more than about 1 Å, so a short one may have no points but its ends and its top. No frequencies were calculated. Each energy is a single point on 24 k-points, with a search for lower electronic states, extrapolated from a smearing of 0.15 eV. There the program solves a few k-points and interpolates to the rest, and the search's trials take a coarser mesh. The other methods are such single points on r²SCAN's deciding structures, on 24 k-points, scaled to their own volume of CoSi2: PBEsol (390 eV, lengths × 0.9993) and RPBE (390 eV, lengths × 1.0144). Lengths, charges and moments are r²SCAN's. A route is a chain of hops that carries Cl on without end, at least partly along the named direction, and its migration barrier is its highest point over that defect's lowest form. A guest and its vacancy or extra atom travel together, within about half the cell's width, so routes on which they part are left out. Of the host's atoms only Co was sent from site to site, so forms and routes with antisites weren't sought, though any that turned up count. They could raise or lower the barrier. Each migration barrier counts from the lowest state in its own cell, so where the boundary binds the mover it can have a higher one than the crystal and still carry more.", "known_errors": "In random cases without a gap, a second search, twice as hard and on another potential, changed the easiest direction's value by 0.03 eV on average (2% of the mean value), and by over 0.1 eV in 4 of 32, and the other direction's by 0.02 eV on average (1% of the mean value), and by over 0.1 eV in 3 of 32. In tests, mostly of metals' grain boundaries, a new search in a cell of about twice the area changed the easiest direction's value by 0.15 eV on average (8% of the mean value), and by over 0.1 eV in 7 of 12, and the other direction's by 0.13 eV on average (6% of the mean value), and by over 0.1 eV in 3 of 11. One ordered boundary or interface at 0 K isn't a real one, which is more disordered and has many routes. ", "lab_check": "Too few measurements could be compared to pass or fail our migration barriers in conducting compounds. The mean error of r²SCAN was 1.56 eV for 3 loosely measured activation energies of guests in films of TiN (205% of their size, with all of ours too high). Such measurements disagree widely, and a film may have open gaps between its grains.", "clean_boundary": {"method": "r²SCAN", "crystal": "fluorite", "sigma": 3, "disorientation_deg": 60.0, "energy_J_m2": 0.712, "excess_volume_A": 0.14, "roomiest_hole_radius_A": 2.33, "roomiest_hole_radius_in_the_bulk_A": 2.3, "repeat_in_coincidence_cells": 1, "found_by": "A search of 869 trials on interatomic potentials, ranked by the learned PET-MAD, varied the grains' slide, the boundary's number of atoms and its repeat, at the crystal's composition. r²SCAN relaxed the lowest candidates, and this is the lowest of those that ended soundly, or the simplest that ties with it."}, "doubts": ["Some of these results are doubtful; see the notes after them."], "in_the_perfect_crystal": [{"defect": "Cl in place of Co, with one Co vacancy", "searched": {"PET-MAD": {"starts": 104, "forms": 29, "paths": 305}, "r²SCAN": {"forms": 4, "paths": 5, "further_tops_looked_at": 3}}, "forms": [{"form": "A", "Cl": {"neighbours_A": {"Si": [2.46, 2.46, 2.59, 2.59, 2.59, 2.6, 2.79, 2.79]}, "next_atom_beyond_those_A": 3.57, "Voronoi_volume_A3": 15.3, "from_the_nearest_Co_site_A": 0.24, "Bader_charge_e": -0.9}, "emptiest_Co_site_before_it_was_emptied": {"neighbours_A": {"Si": [2.3, 2.3, 2.3, 2.3, 2.3, 2.3, 2.3, 2.3]}, "next_atom_beyond_those_A": 3.76, "Voronoi_volume_A3": 10.6}, "nearest_atom_to_that_site_now_A": 1.92, "Cl_to_that_A": 4.0, "over_the_lowest_form_eV": {"r²SCAN": 0.0}}, {"form": "B", "Cl": {"neighbours_A": {"Si": [2.21, 2.41, 2.42, 2.66, 2.74, 2.84]}, "next_atom_beyond_those_A": 2.92, "Voronoi_volume_A3": 15.4, "from_the_nearest_Co_site_A": 0.58, "Bader_charge_e": -0.98}, "emptiest_Co_site_before_it_was_emptied": {"neighbours_A": {"Si": [2.3, 2.3, 2.3, 2.3, 2.3, 2.3, 2.3, 2.3]}, "next_atom_beyond_those_A": 3.76, "Voronoi_volume_A3": 10.6}, "nearest_atom_to_that_site_now_A": 1.95, "Cl_to_that_A": 4.14, "host_atoms_well_off_their_sites": 1, "over_the_lowest_form_eV": {"r²SCAN": 1.51}}, {"form": "C", "Cl": {"neighbours_A": {"Si": [2.14], "Co": [2.19]}, "next_atom_beyond_those_A": 2.72, "Voronoi_volume_A3": 17.4, "from_the_nearest_Co_site_A": 1.86, "Bader_charge_e": -0.8}, "antisites": ["Si on Co, 3.8 Å from the empty site"], "atoms_between_sites": ["Cl", "Co"], "element_of_the_empty_site": "Co", "emptiest_Co_site_before_it_was_emptied": {"neighbours_A": {"Si": [2.3, 2.3, 2.3, 2.3, 2.3, 2.3, 2.3, 2.3]}, "next_atom_beyond_those_A": 3.76, "Voronoi_volume_A3": 10.6}, "nearest_atom_to_that_site_now_A": 0.04, "Cl_to_that_A": 2.73, "host_atoms_well_off_their_sites": 2, "over_the_lowest_form_eV": {"r²SCAN": 1.89}}, {"form": "D", "Cl": {"neighbours_A": {"Si": [2.22, 2.53, 2.53, 2.69, 2.76, 2.81, 2.95], "Co": [2.93]}, "next_atom_beyond_those_A": 3.27, "Voronoi_volume_A3": 16.9, "from_the_nearest_Co_site_A": 0.41, "Bader_charge_e": -0.88}, "antisites": ["Si on Co, 2.3 Å from the empty site"], "atoms_between_sites": ["Co"], "element_of_the_empty_site": "Si", "emptiest_Co_site_before_it_was_emptied": {"neighbours_A": {"Si": [2.3, 2.3, 2.3, 2.3, 2.3, 2.3, 2.3, 2.3]}, "next_atom_beyond_those_A": 3.76, "Voronoi_volume_A3": 10.6}, "nearest_atom_to_that_site_now_A": 0.23, "Cl_to_that_A": 3.4, "host_atoms_well_off_their_sites": 2, "over_the_lowest_form_eV": {"r²SCAN": 2.41}}], "main_hops": [{"hop": 1, "between_forms": ["C", "D"], "atoms_that_move_A": [["Cl", 1.76]], "Cl_at_the_top": {"neighbours_A": {"Si": [2.14]}, "next_atom_beyond_those_A": 2.68, "Voronoi_volume_A3": 17.8, "Bader_charge_e": -0.85}, "top_over_its_two_ends_eV": {"r²SCAN": [0.55, 0.03]}, "top_over_the_lowest_form_eV": {"r²SCAN": 2.44}}, {"hop": 2, "between_forms": ["A", "B"], "atoms_that_move_A": [["Co", 2.5]], "Co_at_the_top": {"neighbours_A": {"Si": [2.12, 2.12, 2.14, 2.26]}, "next_atom_beyond_those_A": 2.71, "Voronoi_volume_A3": 13.4, "Bader_charge_e": -0.84}, "top_over_its_two_ends_eV": {"r²SCAN": [2.72, 1.21]}, "top_over_the_lowest_form_eV": {"r²SCAN": 2.72}}], "lowest_route_in_any_direction": {"hops_in_a_repeat": 22, "repeat_A": 3.76, "highest_hop": 2, "migration_barrier_eV": {"r²SCAN": 2.72, "PBEsol": 2.62, "RPBE": 2.36}}}], "at_the_boundary": [{"defect": "Cl in place of Co, with one Co vacancy", "searched": {"PET-MAD": {"starts": 563, "forms": 362, "paths": 631}, "r²SCAN": {"forms": 54, "paths": 24, "further_tops_looked_at": 11}}, "forms": [{"form": "A", "Cl": {"height_A": 0.62, "neighbours_A": {"Si": [2.21], "Co": [2.23]}, "next_atom_beyond_those_A": 2.9, "Voronoi_volume_A3": 20.3, "from_the_nearest_Co_site_A": 1.55, "Bader_charge_e": -0.74}, "antisites": ["Si on Co, 4.0 Å from the empty site"], "atoms_between_sites": ["Cl"], "element_of_the_empty_site": "Co", "emptiest_Co_site_before_it_was_emptied": {"height_A": 2.0, "neighbours_A": {"Si": [2.22, 2.29, 2.29, 2.34, 2.34, 2.34, 2.34, 2.38]}, "next_atom_beyond_those_A": 3.71, "Voronoi_volume_A3": 10.8}, "nearest_atom_to_that_site_now_A": 0.18, "Cl_to_that_A": 3.23, "host_atoms_well_off_their_sites": 1, "over_the_lowest_form_eV": {"r²SCAN": 0.0}}, {"form": "B", "Cl": {"height_A": 1.7, "neighbours_A": {"Si": [2.15, 2.25]}, "next_atom_beyond_those_A": 2.67, "Voronoi_volume_A3": 15.7, "from_the_nearest_Co_site_A": 0.63, "Bader_charge_e": -0.99}, "emptiest_Co_site_before_it_was_emptied": {"height_A": 1.15, "neighbours_A": {"Si": [2.26, 2.28, 2.29, 2.29, 2.31, 2.31, 2.31], "Co": [2.41]}, "next_atom_beyond_those_A": 3.0, "Voronoi_volume_A3": 10.6}, "nearest_atom_to_that_site_now_A": 1.93, "Cl_to_that_A": 4.07, "over_the_lowest_form_eV": {"r²SCAN": 0.05}}, {"form": "C", "Cl": {"height_A": 0.05, "neighbours_A": {"Si": [2.2, 2.53, 2.65, 2.7, 2.7]}, "next_atom_beyond_those_A": 3.01, "Voronoi_volume_A3": 18.1, "from_the_nearest_Co_site_A": 0.62, "Bader_charge_e": -0.88}, "emptiest_Co_site_before_it_was_emptied": {"height_A": 1.15, "neighbours_A": {"Si": [2.26, 2.28, 2.29, 2.29, 2.31, 2.31, 2.31], "Co": [2.41]}, "next_atom_beyond_those_A": 3.0, "Voronoi_volume_A3": 10.6}, "nearest_atom_to_that_site_now_A": 2.16, "Cl_to_that_A": 6.64, "over_the_lowest_form_eV": {"r²SCAN": 0.21}}, {"form": "D", "Cl": {"height_A": 0.15, "neighbours_A": {"Si": [2.17, 2.37], "Co": [2.41]}, "next_atom_beyond_those_A": 2.69, "Voronoi_volume_A3": 16.9, "from_the_nearest_Co_site_A": 1.61, "Bader_charge_e": -0.86}, "emptiest_Co_site_before_it_was_emptied": {"height_A": 1.15, "neighbours_A": {"Si": [2.26, 2.28, 2.29, 2.29, 2.31, 2.31, 2.31], "Co": [2.41]}, "next_atom_beyond_those_A": 3.0, "Voronoi_volume_A3": 10.6}, "nearest_atom_to_that_site_now_A": 2.03, "Cl_to_that_A": 4.94, "over_the_lowest_form_eV": {"r²SCAN": 0.49}}, {"form": "E", "Cl": {"height_A": 0.08, "neighbours_A": {"Si": [2.3, 2.36, 2.59, 2.62, 2.66, 2.74]}, "next_atom_beyond_those_A": 3.01, "Voronoi_volume_A3": 16.9, "from_the_nearest_Co_site_A": 0.56, "Bader_charge_e": -0.92}, "emptiest_Co_site_before_it_was_emptied": {"height_A": 1.15, "neighbours_A": {"Si": [2.26, 2.28, 2.29, 2.29, 2.31, 2.31, 2.31], "Co": [2.41]}, "next_atom_beyond_those_A": 3.0, "Voronoi_volume_A3": 10.6}, "nearest_atom_to_that_site_now_A": 2.14, "Cl_to_that_A": 6.17, "host_atoms_well_off_their_sites": 1, "over_the_lowest_form_eV": {"r²SCAN": 1.07}}, {"form": "F", "Cl": {"height_A": 0.25, "neighbours_A": {"Si": [2.19, 2.39, 2.6, 2.75, 2.83]}, "next_atom_beyond_those_A": 2.95, "Voronoi_volume_A3": 17.7, "from_the_nearest_Co_site_A": 0.82, "Bader_charge_e": -0.9}, "emptiest_Co_site_before_it_was_emptied": {"height_A": 3.25, "neighbours_A": {"Si": [2.22, 2.29, 2.29, 2.3, 2.3, 2.32, 2.32, 2.34]}, "next_atom_beyond_those_A": 3.7, "Voronoi_volume_A3": 10.5}, "nearest_atom_to_that_site_now_A": 1.92, "Cl_to_that_A": 4.23, "host_atoms_well_off_their_sites": 1, "over_the_lowest_form_eV": {"r²SCAN": 1.33}}, {"form": "G", "Cl": {"height_A": 1.65, "neighbours_A": {"Si": [2.17, 2.27]}, "next_atom_beyond_those_A": 2.67, "Voronoi_volume_A3": 16.2, "from_the_nearest_Co_site_A": 0.57, "Bader_charge_e": -0.97}, "emptiest_Co_site_before_it_was_emptied": {"height_A": 1.15, "neighbours_A": {"Si": [2.26, 2.28, 2.29, 2.29, 2.31, 2.31, 2.31], "Co": [2.41]}, "next_atom_beyond_those_A": 3.0, "Voronoi_volume_A3": 10.6}, "nearest_atom_to_that_site_now_A": 1.95, "Cl_to_that_A": 4.03, "host_atoms_well_off_their_sites": 1, "over_the_lowest_form_eV": {"r²SCAN": 2.07}}], "main_hops": [{"hop": 1, "between_forms": ["C", "E"], "atoms_that_move_A": [["Co", 2.64], ["Si", 1.22], ["Cl", 1.16]], "Cl_at_the_top": {"height_A": 0.17, "neighbours_A": {"Si": [2.35, 2.35, 2.58, 2.6, 2.63, 2.66]}, "next_atom_beyond_those_A": 2.96, "Voronoi_volume_A3": 16.5, "Bader_charge_e": -0.92, "moment_muB": -0.0}, "top_over_its_two_ends_eV": {"r²SCAN": [1.87, 1.01]}, "top_over_the_lowest_form_eV": {"r²SCAN": 2.08}}, {"hop": 2, "between_forms": ["D", "F"], "atoms_that_move_A": [["Co", 2.54], ["Cl", 1.01], ["Si", 0.93]], "Cl_at_the_top": {"height_A": 0.13, "neighbours_A": {"Si": [2.19, 2.39], "Co": [2.42]}, "next_atom_beyond_those_A": 2.67, "Voronoi_volume_A3": 17.0, "Bader_charge_e": -0.84}, "top_over_its_two_ends_eV": {"r²SCAN": [2.65, 1.81]}, "top_over_the_lowest_form_eV": {"r²SCAN": 3.14}}, {"hop": 3, "between_forms": ["one that isn't listed", "one that isn't listed"], "atoms_that_move_A": [["Co", 2.41]], "Co_at_the_top": {"height_A": 0.68, "neighbours_A": {"Si": [2.13, 2.16, 2.18, 2.25], "Co": [2.48]}, "next_atom_beyond_those_A": 2.81, "Voronoi_volume_A3": 13.2, "Bader_charge_e": -0.62, "moment_muB": 0.93}, "top_over_the_lowest_form_eV": {"r²SCAN": 3.74}}, {"hop": 4, "between_forms": ["G", "B"], "atoms_that_move_A": [["Co", 2.35]], "Co_at_the_top": {"height_A": 1.34, "neighbours_A": {"Si": [2.09, 2.12, 2.16, 2.16]}, "next_atom_beyond_those_A": 2.71, "Voronoi_volume_A3": 13.0, "Bader_charge_e": -1.03}, "top_over_its_two_ends_eV": {"r²SCAN": [1.78, 3.79]}, "top_over_the_lowest_form_eV": {"r²SCAN": 3.84}}], "lowest_route_along_[1-10]": {"hops_in_a_repeat": 18, "repeat_A": {"[1-10]": 3.76, "[11-1]": 0.0}, "highest_hop": 1, "migration_barrier_eV": {"r²SCAN": 2.08, "PBEsol": 1.97, "RPBE": 1.83}}, "lowest_route_along_[11-1]": {"hops_in_a_repeat": 28, "repeat_A": {"[1-10]": 0.0, "[11-1]": 9.21}, "highest_hop": 4, "migration_barrier_eV": {"r²SCAN": 3.84, "PBEsol": 3.67, "RPBE": 3.37}}}], "result": {"in the perfect crystal": {"migration_barrier_eV": {"r²SCAN": 2.72, "PBEsol": 2.62, "RPBE": 2.36}}, "along [1-10]": {"migration_barrier_eV": {"r²SCAN": 2.08, "PBEsol": 1.97, "RPBE": 1.83}}, "along [11-1]": {"migration_barrier_eV": {"r²SCAN": 3.84, "PBEsol": 3.67, "RPBE": 3.37}}, "segregation_energy_eV_negative_if_bound": {"r²SCAN": -1.14, "PBEsol": -1.11, "RPBE": -1.02}, "easiest_top_over_the_lowest_state_in_the_perfect_crystal_eV": {"r²SCAN": 0.95, "PBEsol": 0.85, "RPBE": 0.81}, "easiest_direction_less_the_perfect_crystal_eV": {"r²SCAN": -0.64, "PBEsol": -0.66, "RPBE": -0.53}, "agreement": "The methods agree on the sign. In r²SCAN, PBEsol and RPBE the migration barrier is lower along the boundary. They span 0.13 eV, or 20% of the largest.", "with_the_segregation_energy_counted": {"about": "That difference plus the segregation energy is the change in the activation energy of the flux that this defect carries, while it's dilute and in equilibrium with the perfect crystal. A strongly bound one soon fills its sites, and then gains less. Another defect may carry more.", "easiest_direction_less_the_perfect_crystal_eV": {"r²SCAN": -1.77, "PBEsol": -1.77, "RPBE": -1.55}, "agreement": "The methods agree on the sign. In r²SCAN, PBEsol and RPBE that flux has a lower activation energy along the boundary. They span 0.22 eV, or 12% of the largest."}, "log10_rates": {"about": "The common logarithm of (kT/h) exp(−E/kT), per second, with that migration barrier as E. The prefactor is assumed, and entropies and correlation are left out, so it may be off by a few powers of ten. It's for a defect that is already there.", "at_100_C": {"easiest direction": {"r²SCAN": -15.2, "PBEsol": -13.7, "RPBE": -11.8, "spread": 3.4}, "perfect crystal": {"r²SCAN": -23.8, "PBEsol": -22.5, "RPBE": -19.0, "spread": 4.8}}, "at_400_C": {"easiest direction": {"r²SCAN": -2.4, "PBEsol": -1.6, "RPBE": -0.6, "spread": 1.8}, "perfect crystal": {"r²SCAN": -7.2, "PBEsol": -6.5, "RPBE": -4.5, "spread": 2.7}}}}, "structures": {"of": "Cl in place of Co, with one Co vacancy, at the boundary, relaxed in r²SCAN", "cell_A": [[11.276, 0.0, 0.0], [0.0, 9.2068, 0.0], [0.0, 0.0, 24.1439]], "boundary_at_z_A": 12.07, "symbols": "Si Si Si Si Si Si Si Si Si Si Si Si Si Si Si Si Si Si Co Co Co Co Co Co Co Co Co Si Si Si Si Si Si Si Si Si Si Si Si Si Si Si Si Si Si Si Si Si Si Si Si Si Si Si Si Si Si Si Si Si Si Si Si Si Si Si Si Si Si Si Si Si Si Si Si Si Si Si Si Si Si Si Si Si Si Si Si Si Si Si Si Si Si Si Si Si Si Si Si Si Si Si Si Si Si Si Si Si Si Si Si Si Si Si Si Si Si Si Si Si Si Si Si Si Si Si Si Si Si Si Si Si Si Si Si Si Si Si Si Si Si Co Co Co Co Co Co Co Co Co Co Co Co Co Co Co Co Co Co Co Co Co Co Co Co Co Co Co Co Co Co Co Co Co Co Co Co Co Co Co Co Co Co Co Co Co Co Co Co Co Co Co Co Co Co Co Cl", "lowest_form_A": [[0.94, 2.66, 0.97], [0.94, 7.25, 1.17], [0.94, 2.05, 22.77], [0.94, 6.71, 22.86], [2.82, 5.31, 23.99], [2.82, 0.88, 24.14], [4.7, 2.66, 0.97], [4.7, 7.25, 1.17], [4.7, 2.05, 22.77], [4.7, 6.71, 22.86], [6.58, 5.31, 23.99], [6.58, 0.88, 24.14], [8.46, 2.66, 0.97], [8.46, 7.25, 1.17], [8.46, 2.05, 22.77], [8.46, 6.71, 22.86], [10.34, 5.31, 23.99], [10.34, 0.88, 24.14], [0.94, 4.94, 1.14], [0.94, 4.34, 22.95], [2.82, 7.7, 24.0], [4.7, 4.94, 1.14], [4.7, 4.34, 22.95], [6.58, 7.7, 24.0], [8.46, 4.94, 1.14], [8.46, 4.34, 22.95], [10.34, 7.7, 24.0], [2.82, 8.72, 2.09], [2.82, 4.17, 2.2], [0.94, 1.12, 3.18], [0.94, 5.71, 3.26], [2.82, 2.61, 4.25], [2.82, 7.23, 4.32], [0.94, 8.76, 5.41], [0.94, 4.16, 5.39], [2.82, 1.09, 6.45], [2.82, 5.69, 6.5], [0.94, 2.63, 7.5], [0.94, 7.2, 7.53], [2.85, 8.73, 8.6], [2.82, 4.15, 8.65], [0.94, 1.03, 9.48], [0.93, 5.59, 9.75], [2.82, 7.08, 10.6], [2.87, 2.55, 10.79], [0.93, 3.8, 11.86], [0.93, 7.46, 13.93], [2.9, 6.53, 12.95], [2.86, 2.06, 13.26], [0.94, 0.63, 14.29], [0.94, 4.93, 14.32], [2.95, 8.16, 15.35], [2.84, 3.53, 15.38], [0.94, 6.6, 16.36], [0.94, 2.0, 16.45], [2.83, 0.46, 17.52], [2.82, 5.05, 17.53], [0.94, 8.12, 18.55], [0.94, 3.52, 18.6], [2.82, 6.57, 19.61], [2.82, 1.98, 19.7], [0.94, 0.44, 20.73], [0.94, 5.04, 20.75], [2.82, 8.11, 21.72], [2.82, 3.58, 21.84], [6.58, 8.72, 2.09], [6.58, 4.17, 2.2], [4.7, 1.12, 3.19], [4.7, 5.71, 3.26], [6.58, 2.61, 4.25], [6.58, 7.24, 4.34], [4.7, 8.77, 5.4], [4.7, 4.16, 5.41], [6.58, 1.1, 6.44], [6.57, 5.69, 6.5], [4.69, 2.62, 7.54], [4.7, 7.22, 7.58], [6.57, 8.75, 8.64], [6.57, 4.14, 8.66], [4.71, 1.06, 9.67], [4.71, 5.61, 9.75], [6.57, 7.15, 10.7], [6.57, 2.48, 10.78], [4.71, 3.91, 11.96], [4.7, 8.38, 12.03], [6.57, 6.61, 13.05], [6.57, 2.04, 13.24], [4.72, 0.55, 14.16], [4.68, 5.09, 14.29], [6.57, 8.13, 15.26], [6.57, 3.54, 15.35], [4.72, 6.61, 16.34], [4.71, 2.0, 16.43], [6.58, 0.46, 17.49], [6.57, 5.06, 17.51], [4.69, 8.12, 18.53], [4.7, 3.52, 18.59], [6.58, 6.57, 19.61], [6.58, 1.98, 19.69], [4.7, 0.44, 20.73], [4.7, 5.05, 20.75], [6.58, 8.11, 21.72], [6.58, 3.58, 21.84], [10.33, 8.72, 2.09], [10.34, 4.17, 2.2], [8.46, 1.12, 3.19], [8.45, 5.71, 3.26], [10.34, 2.61, 4.25], [10.33, 7.23, 4.32], [8.45, 8.77, 5.4], [8.45, 4.16, 5.41], [10.33, 1.09, 6.45], [10.33, 5.69, 6.5], [8.46, 2.62, 7.54], [8.45, 7.22, 7.58], [10.3, 8.73, 8.6], [10.33, 4.15, 8.65], [8.43, 1.06, 9.67], [8.44, 5.61, 9.75], [10.32, 7.08, 10.6], [10.27, 2.55, 10.79], [8.43, 3.91, 11.96], [8.46, 8.38, 12.02], [10.24, 6.53, 12.95], [10.28, 2.06, 13.26], [8.43, 0.55, 14.16], [8.46, 5.09, 14.3], [10.19, 8.16, 15.35], [10.31, 3.53, 15.38], [8.43, 6.61, 16.34], [8.44, 2.0, 16.43], [10.33, 0.46, 17.51], [10.32, 5.05, 17.53], [8.46, 8.12, 18.53], [8.45, 3.52, 18.59], [10.34, 6.57, 19.61], [10.33, 1.98, 19.7], [8.46, 0.44, 20.73], [8.45, 5.05, 20.75], [10.34, 8.11, 21.72], [10.34, 3.58, 21.84], [2.82, 1.85, 2.0], [0.94, 8.04, 3.24], [2.82, 4.92, 4.34], [0.94, 1.86, 5.35], [2.83, 7.99, 6.48], [0.94, 4.91, 7.58], [2.8, 1.84, 8.66], [2.83, 4.84, 10.88], [0.93, -1.31, 9.67], [2.78, 4.32, 13.26], [2.82, 1.2, 15.33], [0.94, 4.31, 16.44], [2.81, 7.35, 17.42], [0.94, 1.21, 18.59], [2.82, 4.26, 19.69], [0.94, 7.34, 20.69], [2.82, 1.18, 21.91], [6.58, 1.85, 2.0], [4.7, 8.05, 3.24], [6.58, 4.93, 4.34], [4.69, 1.86, 5.35], [6.58, 8.0, 6.5], [4.7, 4.92, 7.59], [6.57, 1.84, 8.61], [4.69, 7.99, 9.8], [6.57, 4.85, 10.87], [4.67, 1.54, 11.95], [6.57, 4.36, 13.26], [4.68, 7.42, 14.06], [6.57, 1.21, 15.33], [4.69, 4.31, 16.43], [6.58, 7.37, 17.43], [4.7, 1.22, 18.6], [6.58, 4.27, 19.68], [4.7, 7.34, 20.69], [6.58, 1.18, 21.91], [10.34, 1.85, 2.0], [8.45, 8.05, 3.24], [10.33, 4.92, 4.34], [8.46, 1.86, 5.35], [10.32, 7.99, 6.48], [8.45, 4.92, 7.59], [10.34, 1.84, 8.66], [8.45, 7.99, 9.8], [10.32, 4.84, 10.88], [8.47, 1.54, 11.95], [10.37, 4.32, 13.26], [8.46, 7.42, 14.06], [10.33, 1.2, 15.33], [8.46, 4.31, 16.43], [10.34, 7.35, 17.42], [8.46, 1.22, 18.6], [10.33, 4.26, 19.69], [8.46, 7.34, 20.69], [10.34, 1.18, 21.91], [0.94, 9.24, 11.45]], "top_of_the_easiest_route_A": [[0.94, 2.66, 0.97], [0.94, 7.25, 1.17], [0.94, 2.05, 22.77], [0.94, 6.71, 22.86], [2.82, 5.31, 23.99], [2.82, 0.88, 24.14], [4.7, 2.66, 0.97], [4.7, 7.25, 1.17], [4.7, 2.05, 22.77], [4.7, 6.71, 22.86], [6.58, 5.31, 23.99], [6.58, 0.88, 24.14], [8.46, 2.66, 0.97], [8.46, 7.25, 1.17], [8.46, 2.05, 22.77], [8.46, 6.71, 22.86], [10.34, 5.31, 23.99], [10.34, 0.88, 24.14], [0.94, 4.94, 1.14], [0.94, 4.34, 22.95], [2.82, 7.7, 24.0], [4.7, 4.94, 1.14], [4.7, 4.34, 22.95], [6.58, 7.7, 24.0], [8.46, 4.94, 1.14], [8.46, 4.34, 22.95], [10.34, 7.7, 24.0], [2.82, 8.73, 2.09], [2.82, 4.18, 2.21], [0.94, 1.14, 3.19], [0.95, 5.72, 3.27], [2.83, 2.63, 4.25], [2.83, 7.26, 4.34], [0.96, 8.8, 5.42], [0.95, 4.2, 5.43], [2.84, 1.13, 6.46], [2.84, 5.73, 6.5], [0.95, 2.68, 7.52], [0.96, 7.27, 7.61], [2.88, 8.78, 8.64], [2.84, 4.21, 8.68], [0.96, 1.02, 9.45], [0.94, 5.7, 9.76], [2.88, 7.15, 10.66], [3.15, 2.7, 10.7], [0.92, 4.39, 11.96], [1.36, 8.34, 12.14], [2.84, 6.46, 13.0], [2.8, 1.11, 12.92], [0.93, 0.25, 14.42], [0.88, 5.01, 14.37], [2.87, 8.05, 15.27], [2.65, 3.47, 15.5], [0.92, 6.57, 16.4], [0.92, 1.93, 16.44], [2.82, 0.42, 17.43], [2.83, 5.02, 17.49], [0.94, 8.08, 18.52], [0.92, 3.49, 18.62], [2.81, 6.55, 19.6], [2.81, 1.94, 19.69], [0.94, 0.42, 20.72], [0.94, 5.02, 20.73], [2.82, 8.1, 21.71], [2.82, 3.57, 21.83], [6.58, 8.72, 2.09], [6.58, 4.18, 2.21], [4.7, 1.14, 3.19], [4.7, 5.72, 3.26], [6.59, 2.63, 4.25], [6.58, 7.25, 4.33], [4.71, 8.79, 5.41], [4.71, 4.19, 5.43], [6.59, 1.12, 6.44], [6.58, 5.71, 6.5], [4.71, 2.64, 7.54], [4.72, 7.24, 7.56], [6.59, 8.78, 8.62], [6.61, 4.19, 8.68], [4.76, 1.06, 9.7], [4.74, 5.65, 9.78], [6.61, 7.21, 10.69], [6.6, 2.58, 10.78], [4.86, 4.07, 11.89], [4.7, 8.47, 11.99], [6.64, 6.38, 12.96], [6.57, 1.97, 13.28], [4.81, 0.42, 14.22], [4.84, 5.12, 14.21], [6.58, 8.07, 15.28], [6.63, 3.49, 15.28], [4.69, 6.56, 16.31], [4.71, 1.91, 16.42], [6.58, 0.4, 17.51], [6.52, 5.0, 17.48], [4.69, 8.09, 18.53], [4.68, 3.48, 18.51], [6.57, 6.54, 19.61], [6.56, 1.94, 19.68], [4.69, 0.42, 20.72], [4.69, 5.03, 20.74], [6.57, 8.1, 21.72], [6.57, 3.57, 21.82], [10.34, 8.73, 2.09], [10.34, 4.18, 2.21], [8.46, 1.13, 3.19], [8.46, 5.72, 3.26], [10.35, 2.63, 4.25], [10.34, 7.26, 4.34], [8.48, 8.79, 5.41], [8.46, 4.18, 5.41], [10.34, 1.13, 6.46], [10.36, 5.72, 6.5], [8.47, 2.65, 7.52], [8.47, 7.25, 7.57], [10.33, 8.76, 8.65], [10.34, 4.21, 8.65], [8.43, 1.06, 9.68], [8.47, 5.69, 9.73], [10.36, 7.23, 10.74], [9.99, 2.69, 10.68], [8.4, 4.06, 11.97], [8.43, 8.45, 12.01], [10.32, 6.61, 13.07], [10.02, 2.13, 13.36], [8.42, 0.44, 14.19], [8.44, 5.09, 14.31], [10.3, 8.02, 15.27], [10.3, 3.51, 15.42], [8.44, 6.58, 16.36], [8.47, 1.94, 16.45], [10.32, 0.42, 17.49], [10.29, 5.03, 17.53], [8.43, 8.09, 18.53], [8.44, 3.49, 18.58], [10.33, 6.54, 19.62], [10.34, 1.94, 19.69], [8.46, 0.42, 20.74], [8.43, 5.02, 20.74], [10.33, 8.1, 21.72], [10.33, 3.57, 21.85], [2.82, 1.85, 2.0], [0.94, 8.06, 3.25], [2.83, 4.95, 4.35], [0.95, 1.9, 5.36], [2.84, 8.03, 6.51], [0.97, 4.97, 7.63], [2.83, 1.9, 8.68], [0.98, 8.06, 9.87], [2.86, 4.89, 11.04], [3.73, 3.29, 13.65], [0.99, 7.24, 14.11], [2.84, 1.21, 15.14], [0.89, 4.26, 16.47], [2.83, 7.33, 17.42], [0.95, 1.18, 18.57], [2.83, 4.24, 19.65], [0.94, 7.31, 20.69], [2.82, 1.17, 21.92], [6.58, 1.85, 2.0], [4.7, 8.06, 3.24], [6.58, 4.94, 4.34], [4.7, 1.89, 5.36], [6.59, 8.02, 6.49], [4.71, 4.95, 7.63], [6.59, 1.89, 8.62], [4.72, 7.98, 9.78], [6.63, 4.96, 10.94], [4.72, 1.67, 11.96], [4.74, 7.33, 14.01], [6.6, 1.15, 15.35], [4.68, 4.2, 16.22], [6.55, 7.3, 17.43], [4.68, 1.18, 18.57], [6.54, 4.23, 19.64], [4.69, 7.32, 20.69], [6.58, 1.17, 21.91], [10.34, 1.85, 2.0], [8.46, 8.05, 3.24], [10.35, 4.94, 4.35], [8.47, 1.88, 5.35], [10.36, 8.03, 6.51], [8.47, 4.96, 7.58], [10.35, 1.88, 8.67], [8.48, 8.01, 9.78], [10.31, 4.91, 10.87], [8.4, 1.62, 11.97], [10.28, 4.34, 13.29], [8.41, 7.36, 14.06], [10.36, 1.14, 15.26], [8.41, 4.26, 16.42], [10.31, 7.33, 17.45], [8.46, 1.18, 18.6], [10.32, 4.24, 19.69], [8.45, 7.32, 20.69], [10.34, 1.17, 21.91], [0.9, 2.04, 11.9]]}, "notes_on_the_results": {"doubts": ["For Cl in place of Co, with one Co vacancy, at the boundary: its lowest form has an atom on another element's site, and might come apart. Such forms weren't sought systematically, so other cells may have one that was missed.", "For Cl in place of Co, with one Co vacancy, at the boundary: its route along [11-1] passes a form with an atom on another element's site, and such routes weren't sought systematically.", "For Cl in place of Co, with one Co vacancy, at the boundary: the final single point at its highest point along [1-10] is magnetic, which lowers it by 0.09 eV in r²SCAN, and it wasn't relaxed in that state.", "For Cl in place of Co, with one Co vacancy, in the perfect crystal: its route in any direction passes a form with an atom on another element's site, and such routes weren't sought systematically."]}, "run_times": ["search for forms and paths on the learned potential PET-MAD (197 atoms): 19,155 s on 16 vCPUs (AMD EPYC).", "r²SCAN relaxations of forms, paths and saddles in the DFT code, 16 runs (197 atoms): 29 to 279 s each on one H100.", "force constants on the learned potential PET-MAD, from which DFT's optimiser starts, 13 runs (197 atoms): 114 to 819 s each on 8 vCPUs (AMD EPYC, Intel Xeon).", "search for forms and paths on the learned potential PET-MAD, 14 runs (95 to 197 atoms): 5 to 3,590 s each on 8 vCPUs (AMD EPYC, Intel Xeon).", "r²SCAN single point, with a search for lower electronic states, in the DFT code, 14 runs (197 to 324 atoms): 42 to 91 s each on one H100.", "PBEsol stresses of the perfect crystal, for its lattice, in the DFT code (3 atoms): 6 s on 16 vCPUs (AMD EPYC).", "PBEsol single point, with a search for lower electronic states, in the DFT code, 4 runs (197 atoms): 25 to 35 s each on one H100.", "RPBE stresses of the perfect crystal, for its lattice, in the DFT code (3 atoms): 6 s on 16 vCPUs (AMD EPYC).", "RPBE single point, with a search for lower electronic states, in the DFT code, 4 runs (197 atoms): 24 to 57 s each on one H100.", "PBEsol single point, with a search for lower electronic states, in the DFT code (198 atoms): 27 s on one H200.", "RPBE single point, with a search for lower electronic states, in the DFT code (198 atoms): 28 s on one H200.", "r²SCAN relaxations of forms, paths and saddles in the DFT code, 9 runs (95 atoms): 189 to 1,105 s each on 8 vCPUs (AMD EPYC, Intel Xeon).", "r²SCAN single point, with a search for lower electronic states, in the DFT code, 8 runs (95 to 96 atoms): 330 to 526 s each on 8 vCPUs (AMD EPYC, AMD EPYC 9755).", "PBEsol single point, with a search for lower electronic states, in the DFT code, 3 runs (95 to 96 atoms): 149 to 171 s each on 8 vCPUs (AMD EPYC).", "RPBE single point, with a search for lower electronic states, in the DFT code, 3 runs (95 to 96 atoms): 137 to 180 s each on 8 vCPUs (AMD EPYC).", "r²SCAN relaxation (95 atoms): 104 s on 8 vCPUs (AMD EPYC 9755).", "r²SCAN relaxation (323 atoms): 13 s on one H100."]}